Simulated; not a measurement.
{"formula": "Co2Ni2Pt5", "space_group": "C2/m", "property": "orbital make-up of the electronic states", "method": {"name": "r²SCAN, with Löwdin's projections of the states", "program": "our DFT code", "known_error": "In our tests on 61 crystals, our DFT code and VASP agreed within 0.05 eV on a centre and 1 point on a share nine times in ten, but another choice of orbitals often changes a share by 10 to 60% of itself, and typically moves a centre by 0.1 eV, or by 0.3 for an early metal's d and 0.7 for a metal's p."}, "notes": ["Our DFT code projects the states on free atoms' orbitals, made orthogonal by Löwdin's method, and our own script averages over energy, so counts and shares are approximate.", "A shell's centre is the mean energy of the middle 80% of its filled states, over all its element's atoms, and its marks are the means around their 10% and 90% points. Its count includes its share of the bonds, so a formally empty shell has one too.", "Energies are from the Fermi level, and states are counted down to −12 eV. A shell may have gaps between its marks, so its centre is a mean and needn't be a level. Weight in a distant band can pull a mark far out, and the centre too.", "Densities of states are of both spins, and are converged to about 5%, except beside narrow peaks and in dips. Those at the Fermi level are averaged over about 0.1 eV, so beside a steep edge they take in its tail.", "The rest of the states lies in shells that aren't named, such as most elements' outer s, or in no orbital, as between the atoms. Most metals' empty p shells aren't projected on, so their neighbours' counts and shares take in part of that weight.", "These states are calculated without spin–orbit coupling, which would split Pt 5d.", "The remaining notes are on the crystal's structure and ground state.", "r²SCAN puts the magnetic metals Cr, Fe and Co too low in energy beside many of their compounds, so one that has been made can seem unstable, most of all where that element is among its competing phases.", "r²SCAN can give a metal moments that are too large, or that the real one lacks, and can choose the wrong order."], "values": {"filled_shells": {"Co 3d": {"electrons_per_atom": 7.6, "centre_eV": -2.81, "lower_mark_eV": -5.2, "upper_mark_eV": -0.7}, "Ni 3d": {"electrons_per_atom": 8.7, "centre_eV": -2.09, "lower_mark_eV": -4.3, "upper_mark_eV": -0.7}, "Pt 5d": {"electrons_per_atom": 9.0, "centre_eV": -3.74, "lower_mark_eV": -6.2, "upper_mark_eV": -1.0}}, "states_at_the_fermi_level_per_eV_per_atom": 0.8, "mean_states_per_eV_per_atom_in_ranges_from_the_fermi_level": {"−1.5 to 0 eV": 1.35, "−0.3 to 0 eV": 0.85, "0 to 0.3 eV": 0.91, "0 to 1.5 eV": 0.76}, "shares_at_the_fermi_level_percent": {"Pt 5d": 32, "Ni 3d": 30, "Co 3d": 28, "the rest": 10}, "states_at_the_fermi_level_per_eV_per_atom_of_its_element": {"Co 3d": 1.02, "Ni 3d": 1.08, "Pt 5d": 0.46}}, "structure": {"cell": {"a": 8.537, "b": 3.727, "c": 8.098, "beta": 108.93}, "sites": [["Co", "4i", 0.3298, 0, 0.1073], ["Ni", "4i", 0.3324, 0, 0.4438], ["Pt", "2a", 0, 0, 0], ["Pt", "4i", 0.0036, 0, 0.3391], ["Pt", "4i", 0.3245, 0, 0.7766]], "relaxed_in": "r²SCAN", "starting_structure": "a calculated one from the Alexandria database"}, "ground_state": {"method": "r²SCAN", "program": "our DFT code", "energy_above_hull_meV_per_atom": 39, "magnetic_order": "ferromagnetic"}, "notes_on_the_results": {"notes": ["Within 1.5 eV of the Fermi level the density of states, per eV and atom and averaged over about 0.1 eV, is highest (1.76) at the lower end of that range. Within 1.5 eV of the Fermi level it is lowest (0.33) at the upper end of that range."]}, "run_times": {"this_property": ["Our DFT code, r²SCAN single point with density of states (9 atoms, 11×11×11 k-mesh, 20×20×20 k-mesh for the density of states, spin-polarised): 4.9 min on 16 vCPUs (AMD EPYC)."]}}